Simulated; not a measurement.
{"formula": "RaMn(SO4)2", "space_group": "C2/m", "property": "Bader charges", "method": {"name": "r²SCAN+U (U = 1.7 eV on Mn), with Bader's analysis of the density", "program": "our DFT code", "known_error": "In our tests on over 100 crystals, our DFT code's and VASP's mean charges of an element differed by 0.01 e in the median, and by about 0.3 e at most, in perchlorates, where our DFT code's match a calculation with all the electrons."}, "notes": ["A Bader charge is not an oxidation state: in a salt it's usually smaller, and in an alloy it also counts how the atoms share the space.", "Our own script averages the atoms' charges, and gives any maximum of the density on a bond between two like atoms of a non-metal or metalloid to those atoms.", "The values leave out spin–orbit coupling.", "The remaining notes are on the crystal's structure and ground state.", "Nearly all the compounds of Ra from which the hull is built are copies of like elements' compounds, so a missing competing phase is likelier than usual.", "In our tests on oxides of divalent Mn or Ni, the gap in r²SCAN with a U was mostly too narrow, by up to 1.8 eV.", "r²SCAN+U can choose the wrong magnetic order, or give one to a crystal that really has none."], "caution": "The crystal's structure or ground state is in some doubt; see the notes after the results.", "structure": {"cell": {"a": 8.483, "b": 5.331, "c": 8.077, "beta": 94.61}, "sites": [["Ra", "2a", 0, 0, 0], ["Mn", "2c", 0, 0, 0.5], ["S", "4i", 0.3719, 0, 0.7137], ["O", "4i", 0.2423, 0, 0.5843], ["O", "4i", 0.3166, 0, 0.8843], ["O", "8j", 0.0284, 0.2729, 0.3015]], "relaxed_in": "r²SCAN+U (U = 1.7 eV on Mn)", "starting_structure": "a guess, made by putting other elements into a structure that a learned potential had relaxed, and scaling its cell"}, "values": {"mean_charges_e": {"Ra": 1.76, "Mn": 1.66, "S": 4.09, "O": -1.45}, "mean_basin_volumes_Å3": {"Ra": 29.0, "Mn": 10.0, "S": 3.6, "O": 16.3}}, "ground_state": {"method": "r²SCAN+U", "program": "our DFT code", "energy_above_hull_meV_per_atom": 18, "magnetic_order": "antiferromagnetic"}, "notes_on_the_results": {"notes": ["The basins leave out 3% of the cell, where the density is under 0.001 electrons per bohr³.", "The remaining notes are on the crystal's structure and ground state.", "The crystal's relaxation moved far from the starting structure."]}, "run_times": {"this_property": ["Our DFT code, r²SCAN+U single point with Bader charges (24 atoms, 120 k-points, spin-polarised): 80 s on 16 vCPUs (Intel Xeon)."]}}